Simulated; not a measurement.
{"formula": "ZnS", "space_group": "F-43m", "property": "self-trapping of a carrier as a small polaron", "of": {"carrier": "electron"}, "method": {"name": "r²SCAN supercell at one k-point, searched from several distortions in PBEsol, with the carrier's self-interaction avoided by taking its energy from an orbital of the distorted, neutral cell and its forces from a run with a twentieth of it", "program": "VASP 6.6.1, with our DFT code for the permittivities", "known_error": "In 34 cases in oxides and halides, of which only three were free holes, it agreed with measurement on whether a carrier traps itself."}, "notes": ["A starting distortion around a single atom was calculated for Zn, and for no other element.", "The remaining notes are on the crystal's structure and ground state.", "The gap in r²SCAN is typically 20 to 30% too narrow, by our tests."], "values": {"trapping_energy_eV": 0.0}, "structure": {"cell": {"a": 5.39}, "sites": [["Zn", "4a", 0, 0, 0], ["S", "4c", 0.25, 0.25, 0.25]], "relaxed_in": "r²SCAN", "starting_structure": "a measured one from the Crystallography Open Database"}, "ground_state": {"method": "r²SCAN", "program": "our DFT code", "energy_above_hull_meV_per_atom": 0, "magnetic_order": "none"}, "notes_on_the_results": {"notes": ["The supercell has 54 atoms, and its images lie 11.4 Å apart. In that cell, at one mean-value k-point, away from Γ, VASP relaxed two starting distortions with PBEsol, in which none bound the electron, and then the likeliest of them with r²SCAN. In r²SCAN, at that k-point, the undistorted cell's lowest empty orbital is 54% on S and 46% on Zn, counting only what lies within spheres about the atoms, which would miss much of it if it is s-like.", "No self-trapped electron was found. From the likeliest starting structure it spread too far to count as localised in both functionals, even when the forces that it exerts on the atoms were artificially increased. So the trapping energy is given as 0. A large polaron, wider than the cell, isn't ruled out."]}, "run_times": {"this_property": ["Our DFT code, r²SCAN single point (2 atoms, 6×6×6 k-mesh): 4 s on 4 vCPUs (AMD EPYC).", "Our DFT code, r²SCAN DFPT Γ-point phonons, permittivity and Born charges with their ground state (2 atoms, 7×7×7 k-mesh, 7×7×7 k-mesh for the density and further k-points of its own for the field's response): 7 s on 4 vCPUs (AMD EPYC).", "pydefect, finite-size charge corrections: 3 s on 4 vCPUs (AMD EPYC)."]}}